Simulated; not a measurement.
{"formula": "Na3As", "space_group": "P6_3cm", "property": "spin–orbit splittings at the band edges", "method": {"name": "r²SCAN with spin–orbit coupling", "program": "dft", "known_error": "In our tests on 11 semiconductors with no atom heavier than tellurium, r²SCAN's split-off energies were typically 5% under the measured ones (in Carrier and Wei, arXiv:cond-mat/0403409), while its gaps are usually too narrow, and its spin splittings have had only one test against measurement (Sakano et al., arXiv:1205.3005)."}, "notes": ["The bands, and so the gap, were made self-consistent with spin–orbit coupling, with no atom moved."], "structure": {"cell": {"a": 8.738, "c": 8.962}, "sites": [["Na", "2a", 0, 0, 0], ["Na", "4b", "1/3", "2/3", 0.0531], ["Na", "6c", 0.3074, 0, 0.2036], ["Na", "6c", 0.3563, 0, 0.866], ["As", "6c", 0.3315, 0, 0.5348]], "relaxed_in": "r²SCAN", "starting_structure": "a calculated one from the Materials Project"}, "values": {"r²SCAN_gap_without_the_coupling_eV": 0.66, "r²SCAN_gap_with_the_coupling_eV": 0.59, "valence_top_at": "Γ", "conduction_bottom_at": "Γ", "valence_spin_splitting_meV": 0, "valence_spin_splitting_coefficient_α_eV_Å": "under 0.05", "conduction_spin_splitting_meV": 0, "conduction_spin_splitting_coefficient_α_eV_Å": "under 0.05"}, "ground_state": {"method": "r²SCAN", "program": "dft", "energy_above_hull_meV_per_atom": 0, "magnetic_order": "none"}, "notes_on_the_results": {"notes": ["Without the coupling, neither edge is a threefold level that lies clear of the other bands, so no split-off energy is given.", "Spins at the valence edge: the band's two branches lie within 1 meV of each other. Near Γ they have no splitting that is linear in k, or one with a coefficient under 0.05 eV Å.", "Spins at the conduction edge: the band's two branches lie within 1 meV of each other. Near Γ they have no splitting that is linear in k, or one with a coefficient under 0.05 eV Å.", "The remaining notes are on the crystal's structure and ground state.", "At its size, the gap in r²SCAN is typically 20 to 40% too narrow, by our tests, and can be under half the real one."]}, "run_times": {"this_property": ["r²SCAN+SOC single point with band energies (24 atoms, 3×3×3 k-mesh, with a search for the band edges over many further k-points): 1.8 min on 16 vCPUs (AMD EPYC)."]}}